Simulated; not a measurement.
{"material": "Ag(001) on TiSi(210) (FeB structure)", "family": "metal films on silicides and a germanide", "design": {"metal": "Ag(001)", "substrate": "TiSi(210)"}, "interface": "Ag(001) on TiSi(210) (FeB structure)", "metal_structure": "fcc", "model": "A clean film on a clean face, at 0 K. It is strained to a common cell with at least six of its atoms to a layer, and never to a smaller one or a multiple of that, even where the two lattices match, so it usually meets the face at many different sites. The work of adhesion is the work to part them, or twice the metal's surface energy if that is less. The contact angle follows from it by the Young–Dupré equation.", "method": "r²SCAN+rVV10 with PAW at 450 eV, in the DFT code. The learned potential PET-MAD searched for the face's reconstruction and the film's placing, and DFT relaxed the lowest that it found, with the ceramic's lower half held and the film's outer layers rigid. There is no dipole correction. Each material's crystal and surface energy, and an insulator's band edges, were calculated once beforehand, and aren't among this design's timed runs.", "check_against_measurements": {"summary": "No measurement of wetting was found for these crystals, so the values are unchecked. On insulating oxides and halides, the same method's changes were 0.73 J/m² off, against 0.84 for predicting none.", "properties": {}}, "known_limit": "The work to part is the strained film's, while the metal's surface energy is the unstrained one. The contact angle, the cap on the work of adhesion and any interface energy therefore mix the two, and may be biased where the strain changes the film's area by over 5%, as it does in this cell. The size of that bias wasn't calculated.", "work_of_adhesion_J_per_m2": 2.11, "work_to_part_J_per_m2": 2.11, "work_to_part_before_sides_relax_J_per_m2": 2.23, "work_to_part_by_PET_MAD_J_per_m2": 1.8, "given_back_as_sides_relax_J_per_m2": {"film": 0.09, "ceramic": 0.04}, "contact_angle_degrees": 51, "metal_surface_energy_J_per_m2": 1.29, "ceramic_surface_energy_mean_of_both_faces_J_per_m2": 1.82, "first_layer_above_highest_ceramic_atom_angstrom": 1.91, "first_layer_to_nearest_ceramic_atom": {"Ag–Si": {"least_angstrom": 2.46, "mean_angstrom": 2.64, "film_atoms": 13, "film_atoms_near_the_least": 12, "near_means_within_angstrom": 0.35}, "Ag–Ti": {"least_angstrom": 2.79, "mean_angstrom": 2.96, "film_atoms": 13, "film_atoms_near_the_least": 12, "near_means_within_angstrom": 0.35}}, "in_the_top_angstrom_of_a_cell_of_the_bare_face": "4 Si and 4 Ti", "area_angstrom2": 97.0, "film_principal_strains": [-0.0411, -0.0631], "angle_as_laid_between_film_shortest_in_plane_bond_and_face_shortest_repeat_degrees": 33.1, "k_mesh": [3, 3, 1], "crystals": ["TiSi is indexed in Pnma, with a = 6.490 Å, b = 3.627 Å, c = 4.982 Å, as DFT relaxed it. It started from the Materials Project's entry mp-7092, which PET-MAD relaxed first."], "structure_relaxed_by_PET_MAD": {"cell_angstrom": [[-9.734, 0.0, 0.0], [0.0, -9.964, 0.0], [0.0, 0.0, 27.827]], "elements": ["Si", "Si", "Si", "Si", "Ti", "Ti", "Ti", "Ti", "Ti", "Ti", "Ti", "Ti", "Si", "Si", "Si", "Si", "Si", "Si", "Si", "Si", "Ti", "Ti", "Ti", "Ti", "Ti", "Ti", "Ti", "Ti", "Si", "Si", "Si", "Si", "Si", "Si", "Si", "Si", "Ti", "Ti", "Ti", "Ti", "Ti", "Ti", "Ti", "Ti", "Si", "Si", "Si", "Si", "Si", "Si", "Si", "Si", "Ti", "Ti", "Ti", "Ti", "Ti", "Ti", "Ti", "Ti", "Si", "Si", "Si", "Si", "Ag", "Ag", "Ag", "Ag", "Ag", "Ag", "Ag", "Ag", "Ag", "Ag", "Ag", "Ag", "Ag", "Ag", "Ag", "Ag", "Ag", "Ag", "Ag", "Ag", "Ag", "Ag", "Ag", "Ag", "Ag", "Ag", "Ag", "Ag", "Ag", "Ag", "Ag", "Ag", "Ag", "Ag", "Ag", "Ag", "Ag", "Ag", "Ag", "Ag", "Ag", "Ag", "Ag", "Ag", "Ag", "Ag", "Ag", "Ag", "Ag", "Ag", "Ag", "Ag"], "positions_angstrom": [[-8.055, -4.233, 5.5], [-8.055, -9.215, 5.5], [-3.188, -3.242, 5.5], [-3.188, -8.224, 5.5], [-5.55, -4.381, 5.908], [-5.55, -9.362, 5.908], [-0.683, -3.094, 5.908], [-0.683, -8.076, 5.908], [-7.527, -1.845, 6.324], [-7.527, -6.827, 6.324], [-2.659, -0.648, 6.324], [-2.659, -5.629, 6.324], [-0.09, -0.666, 6.177], [-0.09, -5.647, 6.177], [-4.957, -1.827, 6.176], [-4.957, -6.809, 6.176], [-1.02, -4.307, 8.049], [-1.02, -9.289, 8.049], [-5.888, -3.167, 8.049], [-5.888, -8.148, 8.049], [-3.328, -3.128, 8.169], [-3.328, -8.11, 8.169], [-8.194, -4.345, 8.169], [-8.194, -9.326, 8.169], [-0.454, -1.851, 8.676], [-0.454, -6.833, 8.676], [-5.322, -0.64, 8.676], [-5.322, -5.622, 8.676], [-2.758, -0.722, 8.822], [-2.758, -5.704, 8.822], [-7.625, -1.769, 8.822], [-7.625, -6.751, 8.822], [-8.542, -3.242, 10.461], [-8.542, -8.222, 10.457], [-3.678, -4.231, 10.448], [-3.675, -9.215, 10.459], [-5.992, -3.121, 10.631], [-5.991, -8.097, 10.635], [-1.125, -4.356, 10.635], [-1.123, -9.339, 10.63], [-3.079, -1.84, 11.131], [-3.082, -6.821, 11.13], [-7.949, -0.654, 11.139], [-7.949, -5.637, 11.169], [-5.393, -0.683, 11.226], [-5.394, -5.664, 11.232], [-0.524, -1.803, 11.243], [-0.524, -6.783, 11.217], [-1.443, -3.168, 13.051], [-1.449, -8.134, 13.001], [-6.31, -4.322, 13.061], [-6.327, -9.284, 13.027], [-8.609, -3.144, 12.997], [-8.64, -8.132, 12.991], [-3.762, -4.324, 12.97], [-3.745, -9.305, 13.002], [-5.748, -1.887, 13.377], [-5.718, -6.883, 13.403], [-0.908, -0.597, 13.412], [-0.836, -5.574, 13.386], [-3.249, -1.793, 13.734], [-3.195, -6.695, 13.745], [-8.104, -0.736, 13.769], [-8.07, -5.749, 13.843], [-15.848, -5.278, 15.811], [-9.835, -6.519, 15.935], [-7.405, -7.746, 15.771], [-13.973, -7.268, 15.962], [-11.55, -8.493, 15.57], [-9.229, -9.937, 15.914], [-7.113, -11.865, 15.892], [-15.25, -9.676, 15.508], [-12.826, -10.773, 16.009], [-10.7, -12.456, 15.675], [-8.603, -4.142, 15.846], [-14.281, -13.07, 15.749], [-12.192, -4.973, 15.748], [-6.57, -3.614, 18.08], [-10.38, -4.451, 18.031], [-8.055, -5.889, 18.094], [-14.031, -5.139, 18.03], [-11.83, -6.771, 18.024], [-9.508, -8.209, 18.122], [-7.301, -9.792, 18.015], [-15.601, -7.454, 18.144], [-13.365, -9.011, 18.102], [-11.038, -10.46, 18.076], [-8.888, -12.101, 18.06], [-14.814, -11.316, 18.024], [-12.52, -12.805, 18.044], [-15.93, -5.548, 20.29], [-9.94, -6.314, 20.29], [-7.694, -7.847, 20.29], [-13.684, -7.081, 20.29], [-11.437, -8.614, 20.29], [-9.191, -10.146, 20.29], [-6.945, -11.679, 20.29], [-15.181, -9.38, 20.29], [-12.935, -10.913, 20.29], [-10.689, -12.446, 20.29], [-8.442, -4.015, 20.29], [-14.433, -13.212, 20.29], [-12.186, -4.782, 20.29], [-6.57, -3.632, 22.327], [-10.314, -4.398, 22.327], [-8.068, -5.931, 22.327], [-14.058, -5.165, 22.327], [-11.812, -6.698, 22.327], [-9.566, -8.23, 22.327], [-7.319, -9.763, 22.327], [-15.556, -7.464, 22.327], [-13.309, -8.997, 22.327], [-11.063, -10.53, 22.327], [-8.817, -12.063, 22.327], [-14.807, -11.296, 22.327], [-12.561, -12.829, 22.327]]}, "structure_relaxed_by_DFT": {"cell_angstrom": [[-9.734, 0.0, 0.0], [0.0, -9.964, 0.0], [0.0, 0.0, 27.827]], "elements": ["Si", "Si", "Si", "Si", "Ti", "Ti", "Ti", "Ti", "Ti", "Ti", "Ti", "Ti", "Si", "Si", "Si", "Si", "Si", "Si", "Si", "Si", "Ti", "Ti", "Ti", "Ti", "Ti", "Ti", "Ti", "Ti", "Si", "Si", "Si", "Si", "Si", "Si", "Si", "Si", "Ti", "Ti", "Ti", "Ti", "Ti", "Ti", "Ti", "Ti", "Si", "Si", "Si", "Si", "Si", "Si", "Si", "Si", "Ti", "Ti", "Ti", "Ti", "Ti", "Ti", "Ti", "Ti", "Si", "Si", "Si", "Si", "Ag", "Ag", "Ag", "Ag", "Ag", "Ag", "Ag", "Ag", "Ag", "Ag", "Ag", "Ag", "Ag", "Ag", "Ag", "Ag", "Ag", "Ag", "Ag", "Ag", "Ag", "Ag", "Ag", "Ag", "Ag", "Ag", "Ag", "Ag", "Ag", "Ag", "Ag", "Ag", "Ag", "Ag", "Ag", "Ag", "Ag", "Ag", "Ag", "Ag", "Ag", "Ag", "Ag", "Ag", "Ag", "Ag", "Ag", "Ag", "Ag", "Ag", "Ag", "Ag"], "positions_angstrom": [[-8.055, -4.233, 5.5], [-8.055, -9.215, 5.5], [-3.188, -3.242, 5.5], [-3.188, -8.224, 5.5], [-5.55, -4.381, 5.908], [-5.55, -9.362, 5.908], [-0.683, -3.094, 5.908], [-0.683, -8.076, 5.908], [-7.527, -1.845, 6.324], [-7.527, -6.827, 6.324], [-2.659, -0.648, 6.324], [-2.659, -5.629, 6.324], [-0.09, -0.666, 6.177], [-0.09, -5.647, 6.177], [-4.957, -1.827, 6.176], [-4.957, -6.809, 6.176], [-1.02, -4.307, 8.049], [-1.02, -9.289, 8.049], [-5.888, -3.167, 8.049], [-5.888, -8.148, 8.049], [-3.328, -3.128, 8.169], [-3.328, -8.11, 8.169], [-8.194, -4.345, 8.169], [-8.194, -9.326, 8.169], [-0.454, -1.851, 8.676], [-0.454, -6.833, 8.676], [-5.322, -0.64, 8.676], [-5.322, -5.622, 8.676], [-2.758, -0.722, 8.822], [-2.758, -5.704, 8.822], [-7.625, -1.769, 8.822], [-7.625, -6.751, 8.822], [-8.575, -3.237, 10.444], [-8.572, -8.216, 10.449], [-3.71, -4.248, 10.441], [-3.708, -9.232, 10.446], [-6.019, -3.129, 10.636], [-6.02, -8.106, 10.643], [-1.155, -4.356, 10.641], [-1.149, -9.343, 10.634], [-3.133, -1.855, 11.11], [-3.129, -6.833, 11.106], [-8.003, -0.653, 11.114], [-7.992, -5.633, 11.145], [-5.44, -0.685, 11.222], [-5.437, -5.666, 11.233], [-0.573, -1.819, 11.241], [-0.56, -6.789, 11.216], [-1.508, -3.18, 13.036], [-1.52, -8.142, 12.95], [-6.381, -4.336, 13.038], [-6.397, -9.305, 13.012], [-8.68, -3.168, 12.967], [-8.711, -8.152, 12.986], [-3.831, -4.326, 12.966], [-3.819, -9.314, 12.983], [-5.799, -1.896, 13.369], [-5.769, -6.906, 13.381], [-0.957, -0.606, 13.406], [-0.892, -5.589, 13.383], [-3.295, -1.788, 13.706], [-3.243, -6.688, 13.715], [-8.155, -0.783, 13.742], [-8.118, -5.796, 13.831], [-15.805, -5.225, 15.685], [-9.843, -6.446, 15.922], [-7.427, -7.691, 15.747], [-14.002, -7.282, 15.9], [-11.533, -8.414, 15.492], [-9.256, -9.929, 15.846], [-7.118, -11.84, 15.856], [-15.276, -9.663, 15.496], [-12.787, -10.694, 15.912], [-10.738, -12.497, 15.635], [-8.572, -4.107, 15.787], [-14.252, -13.001, 15.716], [-12.254, -5.007, 15.705], [-6.557, -3.594, 17.999], [-10.375, -4.451, 17.953], [-8.031, -5.879, 18.04], [-14.057, -5.141, 17.969], [-11.842, -6.751, 17.978], [-9.525, -8.201, 18.044], [-7.323, -9.786, 17.951], [-15.593, -7.468, 18.078], [-13.332, -8.999, 18.036], [-11.032, -10.482, 18.006], [-8.889, -12.112, 17.998], [-14.806, -11.28, 17.954], [-12.533, -12.81, 17.978], [-15.934, -5.547, 20.198], [-9.944, -6.313, 20.198], [-7.698, -7.846, 20.198], [-13.688, -7.08, 20.198], [-11.442, -8.613, 20.198], [-9.195, -10.145, 20.198], [-6.949, -11.678, 20.198], [-15.186, -9.379, 20.198], [-12.939, -10.912, 20.198], [-10.693, -12.445, 20.198], [-8.446, -4.014, 20.198], [-14.437, -13.211, 20.198], [-12.19, -4.78, 20.198], [-6.574, -3.631, 22.236], [-10.318, -4.397, 22.236], [-8.072, -5.93, 22.236], [-14.062, -5.164, 22.236], [-11.816, -6.696, 22.236], [-9.57, -8.229, 22.236], [-7.323, -9.762, 22.236], [-15.56, -7.463, 22.236], [-13.314, -8.996, 22.236], [-11.067, -10.529, 22.236], [-8.821, -12.062, 22.236], [-14.811, -11.295, 22.236], [-12.565, -12.828, 22.236]]}, "run_times": ["search of a film's placings with PET-MAD (116 atoms): 92 s on 16 vCPUs (AMD EPYC).", "r²SCAN+rVV10 relaxation of a slab, 5 runs (52 to 116 atoms): 42 to 825 s each on 16 vCPUs (AMD EPYC)."]}